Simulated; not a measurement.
{"formula": "Y2O2Te", "space_group": "I4/mmm", "property": "point defect", "of": {"defect": "F on Te's site"}, "method": {"name": "DD-RSH-CAM supercell at one k-point, with the atoms held where r²SCAN left them after a search in PBEsol, and corrected for its size", "program": "VASP 6.6.1, with our DFT code for the band gap and the permittivities, and pydefect 0.10.1 for the correction", "known_error": "Seventeen donors' levels were 0.19 eV from measured ones on average, but the six deeper than 0.1 eV were 0.4 off and the worst 1.7."}, "notes": ["Charges from +1 to −1 were calculated, in a supercell of 60 atoms whose images lie 11.1 Å apart. There, at one mean-value k-point, away from Γ, VASP relaxed eleven defect structures with PBEsol, and then, with r²SCAN, the best at each charge that the defect held. A relaxation stops, often at its first step in the second functional, once it is predicted to gain under 4 meV more in the first or 8 meV in the second, and that gain is counted. One that runs out of steps may have up to 50 meV left. The size correction (after Kumagai and Oba) uses a static permittivity of 14 to 28 by axis.", "Only the nearest neighbours are listed, so longer bonds may be left out.", "The remaining notes are on the crystal's structure and ground state.", "The gap in r²SCAN is typically 20 to 30% too narrow, by our tests."], "caution": "Some of these results are doubtful; see the notes after them.", "structure": {"cell": {"a": 3.924, "c": 12.464}, "sites": [["Y", "4e", 0, 0, 0.3367], ["O", "4d", 0, 0.5, 0.25], ["Te", "2a", 0, 0, 0]], "relaxed_in": "r²SCAN", "starting_structure": "a calculated one from the Materials Project"}, "values": {"host_band_gap_eV": 1.93, "stable_charges": [1, 0], "transition_levels": [{"charges": "+1/0", "above_valence_band_eV": 1.88, "below_conduction_band_eV": 0.05, "kind": "shallow donor"}]}, "ground_state": {"method": "r²SCAN", "program": "our DFT code", "energy_above_hull_meV_per_atom": 0, "magnetic_order": "none"}, "notes_on_the_results": {"notes": ["VASP then ran DD-RSH-CAM on two of the defect's structures and on the perfect cell, with the atoms held. Those are the states that were stable in r²SCAN or might become so, and the hybrid hasn't tested any other charge. The valence-band top is the perfect cell's highest level, moved by r²SCAN's step from its k-point to the true top, and the gap of 1.9 eV is DD-RSH-CAM's by our DFT code. These values leave out spin–orbit coupling, which narrows the ground state's gap by 0.02 eV. DD-RSH-CAM's share of exact exchange falls from 100% at short range to 16% at long range, which is the inverse of the crystal's electronic permittivity, and is half way between at 0.4 Å.", "As the Fermi level rises through the gap, the defect's charge goes from +1 to 0. (+1/0) is shallow: no deeper state of its electron was found, and a hydrogen-like model with a calculated band mass of 1.7 free-electron masses binds it by roughly 0.047 eV. No negative state was found to be stable in the gap.", "Counting from the valence-band top, the study from r²SCAN's energies, in HSE06's gap of 1.7 eV, has (+1/0) shallow, about 0.047 eV from the conduction-band bottom by a hydrogen-like model.", "At a charge of +1, it has 2 Y at 2.26 Å, 2 Te at 3.13 Å and 4 O at 3.34 Å, where Te had 10 Y at 3.44 to 4.20 Å, 8 O at 3.68 Å and 4 Te at 3.92 Å (of which 8 Y are now 3.87 to 4.90 Å away, 4 O are now 4.54 Å away and 2 Te are now 4.66 Å away), and lies 1.6 Å off the site.", "In DD-RSH-CAM some of the charge is in a band at a charge of 0, so that state is left out.", "At a charge of −1 the extra electrons spread widely from each of the search's usual starting structures that settled in PBEsol, whose conduction band lies too low. So four distorted starting structures were relaxed again at a k-point where that band lies 0.23 eV higher. None gave a settled structure with those electrons localised in the gap. A DX centre isn't ruled out.", "These further numbers aren't settled. A state at a charge of 0 isn't counted, since some of the charge is in a band. If it is counted, then by DD-RSH-CAM's own states, at +1 and 0, (+1/0) lies 0.22 eV inside the conduction band. The energy of so spread an electron depends on the cell. At its one k-point, the perfect crystal's lowest empty level lies 0.25 eV above the conduction-band bottom, and the electron gains up to 0.27 eV by exchange with itself.", "A shallow level's depth isn't the hybrid's own, since the model takes its mass and permittivity from the study in r²SCAN. In our tests on nine oxides of Zn, Cd or main-group metals, DD-RSH-CAM's gap was always wider than the measured one, by 0.7 eV on average. So this gap may be too wide, and levels may lie nearer one edge or both than is given."]}, "run_times": {"this_property": ["Our DFT code, r²SCAN DFPT permittivity and Born charges with their ground state (5 atoms, 147 k-points, further k-points of its own for the field's response): 15 s on 4 vCPUs (AMD EPYC 9R45).", "Our DFT code, RPA@r²SCAN dielectric matrix at one q-point with its ground state (5 atoms, 9 k-points, 861 empty bands, 150 eV screening cutoff): 13 s on 4 vCPUs (AMD EPYC).", "Our DFT code, DD-RSH-CAM single point (5 atoms, 147 k-points): 4.5 min on 16 vCPUs (AMD EPYC).", "Our DFT code, DD-RSH-CAM's screened stand-in single point with band energies (5 atoms, 147 k-points, bands at 4 k-points): 9.0 min on 16 vCPUs (AMD EPYC).", "Our DFT code, r²SCAN single point (5 atoms, 100 k-points): 4 s on 4 vCPUs (AMD EPYC).", "Our DFT code, HSE06 single point with band energies (5 atoms, 147 k-points, bands at 4 k-points): 6.1 min on 16 vCPUs (AMD EPYC).", "Our DFT code, r²SCAN single point with band energies (5 atoms, 243 k-points, bands at 4 k-points): 5 s on 4 vCPUs (AMD EPYC).", "Our DFT code, r²SCAN DFPT Γ-point phonons, permittivity and Born charges with their ground state (5 atoms, 147 k-points, further k-points of its own for the field's response): 34 s on 4 vCPUs (AMD EPYC).", "pydefect, finite-size charge corrections, 10 runs: 2 to 3 s each on 4 vCPUs, summing to 21 s.", "Its runs, timed or not, include those on the perfect crystal, and the semilocal search for the defect's structures."]}}